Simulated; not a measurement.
{"formula": "C7H14N2O4", "space_group": "P-1", "property": "doping limits", "method": {"name": "r²SCAN+rVV10 supercells of the charged native defects, at one k-point, corrected for their size, and set against HSE06's band edges", "program": "VASP 6.6.1, with our DFT code for the band edges and the permittivity, and pydefect 0.10.1 for the correction", "known_error": "Where two crystals' limits differed by 0.75 eV or more, the one with the lower value had reached the higher measured carrier density in 26 of 26 p-type pairs, mostly against three oxides, and 36 of 47 n-type ones, and in wide gaps the limits can be too hopeful by 0.7 eV or more."}, "notes": ["A limit is the Fermi level at which the first of these native defects costs nothing, and says nothing of whether a dopant dissolves or is shallow.", "The remaining notes are on the crystal's structure and ground state.", "In a crystal of molecules, the gap in r²SCAN+rVV10 was typically 35 to 45% narrower than by G₀W₀ in our tests."], "caution": "Some of these results are doubtful; see the notes after them.", "values": {"host_band_gap_eV": 5.99, "p_type_limit_above_valence_band_eV": null, "n_type_limit_below_conduction_band_eV": 2.28, "growth_for_these_limits": "the one that needs the least gas", "are_only_lower_bounds": true}, "structure": {"cell": {"a": 7.296, "b": 8.163, "c": 8.73, "alpha": 114.78, "beta": 105.09, "gamma": 94.34}, "sites": [["C", "2i", 0.0194, 0.2191, 0.3693], ["C", "2i", 0.0244, 0.7358, 0.3763], ["C", "2i", 0.168, 0.3558, 0.5041], ["C", "2i", 0.2569, 0.5164, 0.8401], ["C", "2i", 0.2785, 0.9764, 0.6462], ["C", "2i", 0.3651, 0.9516, 0.1885], ["C", "2i", 0.445, 0.9065, 0.7283], ["H", "2i", 0.0123, 0.8444, 0.7731], ["H", "2i", -0.0129, 0.1834, 0.9736], ["H", "2i", 0.0869, 0.7498, 0.2817], ["H", "2i", 0.1889, 0.1438, 0.0283], ["H", "2i", 0.2081, 0.6462, 0.8744], ["H", "2i", 0.2419, 0.4636, 0.9327], ["H", "2i", 0.2506, 0.0957, 0.7493], ["H", "2i", 0.2914, 0.4354, 0.5019], ["H", "2i", 0.2686, 0.4353, 0.2022], ["H", "2i", 0.3122, 0.014, 0.5493], ["H", "2i", 0.3724, 0.6403, 0.2871], ["H", "2i", 0.4067, 0.5362, 0.8415], ["H", "2i", 0.4152, 0.8735, 0.8296], ["H", "2i", 0.4642, 0.78, 0.6253], ["O", "2i", 0.1249, 0.2353, 0.0017], ["O", "2i", 0.2347, 0.958, 0.0638], ["O", "2i", 0.3452, 0.8377, 0.2471], ["O", "2i", 0.3681, 0.5323, 0.3082], ["N", "2i", 0.0981, 0.8359, 0.5528], ["N", "2i", 0.1375, 0.3806, 0.6609]], "relaxed_in": "r²SCAN+rVV10", "starting_structure": "a measured one from the Crystallography Open Database"}, "ground_state": {"method": "r²SCAN+rVV10", "program": "our DFT code", "energy_above_hull_meV_per_atom": 138, "magnetic_order": "none"}, "notes_on_the_results": {"notes": ["The limits are from vacancies of C, H, O and N; the vacancies of whole C₇N₂H₁₀O₂ and H₂O groups; interstitial C, H, O and N; the antisites C on H, C on O, C on N, H on C, H on O, H on N, O on C, O on H, O on N, N on C, N on H and N on O. Of the sites of C, H and O, only three each were calculated. Net charges are in brackets, with any spin. The elements' usual charges are no guide here, so each is taken with its electrons paired at growing charges of both signs, up to one that is too great for it, and beyond 4 only as far as its ions' full charges lead. Unpaired electrons are tried where one of those states has a level for them. A listed state needn't be the defect's stable one anywhere in the gap, and at a high charge may include carriers that the host traps beside it. A defect that rebuilds its bonds in a way that wasn't calculated may cost less, which would make a limit too hopeful. No group was calculated as an interstitial. The supercell has 108 atoms, and its images lie 9.1 Å apart. There, at one mean-value k-point, away from Γ, VASP relaxed 432 defect structures with PBEsol, and then, with r²SCAN+rVV10, each defect's best at each charge that it held. A relaxation stops, often at its first step in the second functional, once it is predicted to gain under 4 meV more in the first or 8 meV in the second, and that gain is counted. One that runs out of steps may have up to 50 meV left. The size correction (after Kumagai and Oba) uses a static permittivity of 3.4 to 4.1 by axis.", "Aligned by the mean electrostatic potential, HSE06's valence-band top lies 0.71 eV below r²SCAN+rVV10's, and its conduction-band bottom 0.47 eV above r²SCAN+rVV10's, whose gap is 4.81 eV with the supercell's settings. The chemical potentials are bounded by the crystal's competing phases, calculated in our DFT code with r²SCAN+rVV10 at 0 K, and by H₂, N₂ and O₂ at 1000 K and 1 bar, with free energies from CODATA and the NIST-JANAF tables. Any lower form of its own formula is ignored. These energies put the crystal 138 meV per atom above its competing phases of other formulas, so it is taken as level with them, which narrows the chemical potentials' range or fixes them. No growth is in equilibrium with so unstable a crystal. Its own atoms' chemical potentials are on average 0.14 eV higher than those that are used, and one element's may be many times that, which could shift a limit either way.", "p-type limit: not settled, since the atoms didn't settle around the N vacancy (+) and the whole cell rearranged around the C₇N₂H₁₀O₂ vacancy (2+), which might pin first. The structures that did settle put it at 2.26 eV or more, counted from the valence-band top into the gap. With the Fermi level at that value, interstitial H (+) costs nothing. This is with chemical potentials, counted from the elements at 0 K, of 0.00 eV for C, −0.32 eV for H, −2.56 eV for O and −0.56 eV for N, in equilibrium with elemental C, solid H₂O from the Materials Project, solid NH₃·H₂O and solid CH₄ from the Materials Project. By these energies the crystal can't form from H₂, N₂ and O₂ at 1000 K and 1 bar (−0.71 eV for H, −1.03 eV for N and −1.10 eV for O), so the growth that needs the least of those gases is taken, whether or not it is the best. For p-type doping it is usually the worst.", "In that growth, with the Fermi level at the valence-band top, the formation energies, in the order in which the donors would pin it, are −2.26 eV for interstitial H (+), −3.35 eV for the O vacancy (2+), −1.42 eV for H on O (+), −1.36 eV for N on C (+), −1.39 eV for O on C (2+), −0.16 eV for N on O (+), 0.51 eV for C on H (+), 2.13 eV for N on H (2+), 1.17 eV for H on C (+), 1.41 eV for the H vacancy (+), 1.59 eV for O on N (+), 3.31 eV for interstitial O (2+), 2.21 eV for N on H (+, spin 1/2), 2.55 eV for interstitial O (+, spin 1/2), 2.65 eV for interstitial N (+) and 4.34 eV for O on H (+). Where a defect costs more at a greater charge, by these energies it never takes that charge with the Fermi level in the gap. For the C vacancy (2+), the C vacancy (4+), a lower form of the H vacancy (+), the H vacancy (3+), the O vacancy (+), the N vacancy (3+), interstitial C (2+), interstitial H (3+), a lower form of interstitial O (2+), interstitial O (4+), a lower form of interstitial N (+), interstitial N (3+), a lower form of C on H (+), C on H (3+), C on O (2+), C on N (+), C on N (3+), C on N (5+), a lower form of H on C (+), H on C (3+), a lower form of H on O (+), H on O (3+), H on N (2+), H on N (4+), a lower form of O on C (2+), O on C (4+), O on C (+), a lower form of O on H (+), O on H (2+), O on N (3+), N on C (3+), a lower form of N on H (2+) and N on O (3+) there is only a rough estimate from PBEsol, by which each would pin the Fermi level later. Interstitial H (+) has 1 O at 0.97 Å, and one H atom has moved 0.8 Å away from it.", "n-type limit: 2.28 eV, counted from the conduction-band bottom into the gap. With the Fermi level there, C on N (−) costs nothing. This is in the same growth.", "In that growth, with the Fermi level at the conduction-band bottom, the formation energies, in the order in which the acceptors would pin it, are −2.28 eV for C on N (−), −1.05 eV for O on H (−), −0.91 eV for the H vacancy (−), −0.72 eV for N on O (−), −0.57 eV for the N vacancy (−), −0.49 eV for H on C (−), −0.45 eV for interstitial H (−), −0.38 eV for the C vacancy (2−), 0.53 eV for interstitial N (−), 0.73 eV for the C vacancy (−, spin 1/2), 1.02 eV for N on C (−), 1.23 eV for H on O (−), 2.84 eV for interstitial C (2−), 2.21 eV for interstitial C (−, spin 1/2), 2.98 eV for O on N (−) and 3.07 eV for C on H (−). Where a defect costs more at a greater charge, by these energies it never takes that charge with the Fermi level in the gap. For a lower form of the C vacancy (2−), the C vacancy (4−), the O vacancy (2−), the N vacancy (3−), a lower form of interstitial C (2−), interstitial C (4−), interstitial O (2−), a lower form of interstitial N (−), interstitial N (3−), a lower form of C on H (−), C on H (3−), C on O (2−), a lower form of H on C (−), H on C (3−), a lower form of H on O (−), H on O (3−), H on N (2−), O on C (2−), O on C (4−), a lower form of N on C (−) and N on H (2−) there is only a rough estimate from PBEsol, by which each would pin the Fermi level later. C on N (−) has 3 C at 1.38 to 1.50 Å, where N had 3 C at 1.33 to 1.46 Å.", "HSE06 often falls short in a gap this wide. DD-RSH-CAM, a hybrid whose exact exchange follows the crystal's screening in r²SCAN, puts the band edges 8.2 eV apart, by our DFT code and without spin–orbit coupling. In oxides that is often 0.5 eV or more too wide. With its edges in place of HSE06's, the same defects would give an n-type limit of 3.38 eV. That can't be trusted across so large a difference, but the limits from HSE06 are probably too hopeful.", "The O vacancy (4+), the C₇N₂H₁₀O₂ vacancy (4+), the H₂O vacancy (2+), the H₂O vacancy (+), interstitial C (4+), interstitial O (3+), C on O (4+), C on N (7+), O on H (3+), N on H (4+) and N on O (2+) are left out, since each doesn't hold that charge here, and takes electrons from the valence band or from distant atoms. The H vacancy (3−), the H vacancy (2−), the O vacancy (4−), the C₇N₂H₁₀O₂ vacancy (2−), the H₂O vacancy (2−), the H₂O vacancy (−), interstitial H (3−), interstitial H (2−), interstitial O (4−), C on O (4−), C on N (3−), H on N (4−), O on C (6−), O on H (3−), O on N (3−), N on C (3−), N on H (4−), N on O (3−) and N on O (2−) are left out, since each doesn't hold that charge here, and gives electrons to the conduction band or to distant atoms. Whether a defect holds a charge was tested only in PBEsol or r²SCAN, so a state that is left out might be held with the Fermi level between r²SCAN's band edge and HSE06's. One of the runs for each of interstitial N (3+), C on H (3+), H on C (3+) and O on H (3+) gave no usable energy, so a cheaper form may have been missed.", "The remaining notes are on the crystal's structure and ground state.", "Its volume ends 6% smaller than in the measured structure from which it began. The calculation leaves out thermal and zero-point expansion."]}, "run_times": {"this_property": ["Our DFT code, r²SCAN single point, 2 runs (54 atoms): 8 s (36 k-points) and 15 s (96 k-points) on 16 vCPUs (AMD EPYC).", "Our DFT code, r²SCAN single point with band energies, 3 runs (54 atoms): from 6 s (48 k-points, bands at 4 k-points) to 36 s (36 k-points, bands at 45 k-points) on 16 vCPUs, summing to 63 s.", "Our DFT code, HSE06 single point with band energies (54 atoms, 12 k-points, bands at 2 k-points): 1.9 min on 16 vCPUs (AMD EPYC).", "Our DFT code, r²SCAN DFPT Γ-point phonons, permittivity and Born charges with their ground state (54 atoms, 36 k-points, further k-points of its own for the field's response): 83 s on 16 vCPUs (AMD EPYC).", "pydefect, finite-size charge corrections, 462 runs: 2 to 6 s each on 4 vCPUs, summing to 19 min.", "Our DFT code, r²SCAN DFPT permittivity and Born charges with their ground state (54 atoms, 36 k-points, further k-points of its own for the field's response): 18 s on 16 vCPUs (AMD EPYC).", "Our DFT code, RPA@r²SCAN dielectric matrix at one q-point with its ground state (54 atoms, 2 k-points, 1,859 empty bands, 150 eV screening cutoff): 1.7 min on 16 vCPUs (Intel Xeon).", "Our DFT code, DD-RSH-CAM single point (54 atoms, 12 k-points): 3.1 min on 16 vCPUs (Intel Xeon).", "Our DFT code, DD-RSH-CAM's screened stand-in single point with band energies (54 atoms, 12 k-points, bands at 2 k-points): 2.2 min on 16 vCPUs (AMD EPYC).", "Its runs, timed or not, include those on the perfect crystal, and any on an element, but not those behind its hull of competing phases."]}}